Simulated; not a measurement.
{"formula": "Pt3SnSb5", "space_group": "P2/m", "property": "relaxed structure and formation energy", "method": {"name": "r²SCAN", "program": "our DFT code", "known_error": "On compounds other than oxides and halides in our tests, it missed measured formation enthalpies by 0.06 eV per atom and volumes by 1.6% on average. Its competing phases and elements may have used any of our builds. Put on one zero, their energies agreed within 0.13 meV per atom in nine of ten, but about one magnetic run in fifty ended in another state."}, "notes": ["A learned potential took the relaxation's first steps, and DFT finished it. No distortion of lower symmetry was looked for, except any that an order of spins or orbitals brings, so the crystal may be unstable against one.", "The values with spin–orbit coupling rest on a further run, with no atom moved. All the others leave it out. In our tests on six compounds, our DFT code and VASP differed by 0.01 eV per atom on average in the coupling's effect on the formation energy.", "The hull is built from a list of measured and predicted phases of these elements, in the same method. Most of those were relaxed by a learned potential and then loosely by DFT, which in a few left the potential's cell as it was.", "In our tests the cohesive energies of 22 transition metals missed by 0.4 eV per atom on average, and a compound carries its elements' errors in proportion.", "The states at the Fermi level are averaged over about 0.1 eV.", "A label such as Pt1 counts that element's sites, in the structure's order.", "The formation energy is relative to fcc Pt, grey Sn and rhombohedral Sb.", "Our list of phases has no other structure of this formula, so none was compared.", "r²SCAN puts grey tin, the reference for Sn, about 0.1 eV per atom too far below white tin, the metal (against the real difference in Mehl et al., arXiv:2010.07168). So a metal's formation energy can be about 0.1 eV too high for each Sn atom, as our fit to measured intermetallics also finds, with a wide scatter. That changes its energy above the hull only where elemental Sn is a competing phase."], "structure": {"cell": {"a": 6.569, "b": 4.035, "c": 16.104, "beta": 90.53}, "sites": [["Pt", "1a", 0, 0, 0], ["Pt", "1h", 0.5, 0.5, 0.5], ["Pt", "2m", 0.0033, 0, 0.6653], ["Pt", "2n", 0.5009, 0.5, 0.1648], ["Sn", "2m", 0.3617, 0, 0.2624], ["Sb", "2m", 0.3664, 0, 0.9304], ["Sb", "2m", 0.3716, 0, 0.5967], ["Sb", "2n", 0.1305, 0.5, 0.098], ["Sb", "2n", 0.1318, 0.5, 0.4294], ["Sb", "2n", 0.1352, 0.5, 0.7617]], "relaxed_in": "r²SCAN", "before_relaxation": {"source": "a guess, made by putting other elements into another crystal's structure, and relaxing or resizing it with learned potentials", "space_group": "P2/m", "cell": {"a": 6.552, "b": 4.069, "c": 16.071, "beta": 90.49}, "sites": [["Pt", "1a", 0, 0, 0], ["Pt", "1h", 0.5, 0.5, 0.5], ["Pt", "2m", 0.0036, 0, 0.6654], ["Pt", "2n", 0.4991, 0.5, 0.1653], ["Sn", "2m", 0.3626, 0, 0.2616], ["Sb", "2m", 0.3685, 0, 0.9301], ["Sb", "2m", 0.3761, 0, 0.597], ["Sb", "2n", 0.1288, 0.5, 0.098], ["Sb", "2n", 0.1304, 0.5, 0.4296], ["Sb", "2n", 0.1367, 0.5, 0.7611]]}}, "values": {"formation_energy_eV_per_atom": -0.521, "energy_above_hull_meV_per_atom": 0, "cohesive_energy_eV_per_atom": 4.19, "band_gap_eV": 0.0, "states_at_fermi_level_per_eV_per_atom": 0.22, "unenhanced_sommerfeld_coefficient_mJ_per_K2_per_mol_of_atoms": 0.51, "density_g_per_cm3": 10.21, "volume_Å3_per_atom": 23.71, "magnetic_order": "none", "formation_energy_with_spin_orbit_eV_per_atom": -0.511, "band_gap_with_spin_orbit_eV": 0.0, "states_at_fermi_level_with_spin_orbit_per_eV_per_atom": 0.21, "dimensions_of_bonding": 3, "is_polar": false, "nearest_neighbours_Å": {"Pt–Sb": 2.65, "Pt–Sn": 2.68}, "neighbours": {"Pt1 and Pt2": "6 Sb at 2.66 to 2.70 Å [octahedron, angles 83 to 97°]", "Pt3": "5 Sb (1 at 2.67 and 4 at 2.68 Å) and 1 Sn at 2.68 Å", "Pt4": "4 Sb (1 at 2.65, 1 at 2.66 and 2 at 2.68 Å) and 2 Sn at 2.72 Å", "Sn": "3 Pt (1 at 2.68 and 2 at 2.72 Å) and 1 Sb at 2.85 Å", "Sb1, Sb3, Sb4 and Sb5": "3 Pt at 2.65 to 2.70 Å and 1 Sb at 2.83 to 2.87 Å", "Sb2": "3 Pt (1 at 2.67 and 2 at 2.69 Å) and 1 Sn at 2.85 Å"}, "lowest_mixture_of_other_formulas": [{"formula": "PtSb2", "space_group": "Pa-3", "share_of_atoms": 0.667, "formation_energy_eV_per_atom": -0.53, "structure_is_from": "the Materials Project"}, {"formula": "PtSnSb", "space_group": "P2_1/c", "share_of_atoms": 0.333, "formation_energy_eV_per_atom": -0.489, "structure_is_from": "Alexandria"}], "energy_above_that_mixture_meV_per_atom": -5}, "notes_on_the_results": {"notes": ["The relaxed crystal is itself among the listed phases, one built by analogy with a form of Pt₃SnBi₅.", "No lower state came from starting with parallel spins."]}, "run_times": {"relaxation_and_ground_state": ["The learned potential PET-MAD, first guess at the structure, which DFT may not use (18 atoms): 15 s on 4 vCPUs (AMD EPYC).", "Our DFT code, r²SCAN single point (18 atoms, 24 k-points, spin-polarised): 42 s on 4 vCPUs (Intel Xeon).", "Our DFT code, r²SCAN single point, 4 runs (18 atoms): from 10 s (84 k-points, light settings) to 35 s (216 k-points) on 16 vCPUs (Intel Xeon), summing to 84 s.", "Our DFT code, r²SCAN relaxation (18 atoms, 96 k-points, 6 steps): 22 s on 16 vCPUs (Intel Xeon).", "Our DFT code, r²SCAN single point with band energies (18 atoms, 100 k-points, bands at 153 k-points): 72 s on 16 vCPUs (Intel Xeon).", "Our DFT code, r²SCAN single point with density of states (18 atoms, 70 k-points, 560-point k-mesh for the density of states): 34 s on 16 vCPUs (Intel Xeon).", "Our DFT code, r²SCAN+SOC single point with density of states (18 atoms, 70 k-points, 560-point k-mesh for the density of states): 3.5 min on 16 vCPUs (Intel Xeon).", "Together these used 1.9 vCPU-hours."]}}